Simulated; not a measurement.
{"title": "Selective deposition: H₂ [hydrogen] on what MoOF₄ [tetrafluorooxomolybdenum] leaves on amorphous Al₂O₃ with 7.2 OH per nm²", "notation": "A star marks what is bound to the surface. Where an atom is called the face's, it may be the fragment's.", "series": [{"series": "Selective deposition: H₂ [hydrogen] on what MoOF₄ [tetrafluorooxomolybdenum] leaves on each surface", "what_changes": "the surface"}, {"series": "Selective deposition: H₂ [hydrogen] on what each precursor leaves on amorphous Al₂O₃ with 7.2 OH per nm²", "what_changes": "the precursor"}, {"series": "Selective deposition: each co-reactant on what MoOF₄ [tetrafluorooxomolybdenum] leaves on amorphous Al₂O₃ with 7.2 OH per nm²", "what_changes": "the co-reactant"}], "method": {"slab": "The slab was cut from a glass that the learned potential PET-MAD-S 1.6 quenched from the melt, and that r²SCAN+rVV10 relaxed to zero stress. Its lower part is held, and carries three split water molecules. That potential placed the water, and annealed the slab, and r²SCAN+rVV10 then chose among several forms. It carries the product of the fastest first reaction that was found, O–H* + MoOF₄ → O–MoOF₃* + HF. For this record DFT relaxed all but the 52 held atoms of the slab's 115 (Al₃₆MoH₁₃O₆₂F₃), in a periodic cell of 10.36 by 10.70 Å at 90° (1.11 nm²) that is 30 Å high.", "dft": "Plane-wave PAW DFT, with a cutoff of 570 eV (around which the plane waves fade out), the Γ point alone, Gaussian smearing of 0.01 eV and a dipole correction. Each gas is one molecule in a box, at the same cutoff. Structures were converged on r²SCAN+rVV10's own forces, to 0.03 eV/Å unless a doubt says otherwise, by our optimiser, in which a learned potential only chooses the next point. Each energy is then a single point with a search for lower electronic states, magnetic ones included. The values in HSE06-D3(BJ), optB88-vdW, rev-vdW-DF2 and ωB97M-V are such single points on r²SCAN+rVV10's structures, and not those methods' own minima or saddles.", "search_for_poses": "The bound state is the lowest unreacted one that the searches for reactions met, so only places near the reacting sites were tried.", "search_for_reactions": "The sorts of reaction were chosen by rule, from the molecule's groups and the face's sites. Each was searched with the potential PET-MAD (PET-MAD-S 1.6, learned from r²SCAN without spin), with D3(BJ) added, from many docked starts at a few sites of each kind, by climbing from half-made bonds and by driving them. A second search with a learned potential proposed further paths. DFT followed the likeliest paths of the likeliest sorts, going by their tops and by how firmly their products are held. A product is its own path's, and a lower one may lie at another site. A saddle has a negative curvature in DFT, and was followed down on both sides. No barrier was searched for between the gas, the bound state and a path's own start. A lower path, or another reaction altogether, may exist.", "warnings": "The optimiser's points go through the program's interface for dynamics, which can warn of a trajectory's energy whenever the search jumps to an unrelated structure. A real change of electronic state at a given structure shows against its single point, and is then listed as a doubt.", "states": "All of these are r²SCAN+rVV10's, unless a key names another method. An atom's number is its place in the cell, and a bonded neighbour is any atom within about 1.3 times the sum of the covalent radii, which at a saddle can be a mere contact. Energies count from the surface before the step, with any arriving gas far away. An imaginary wavenumber is from DFT's curvature along a direction that the optimiser's model gave, so its size is a lower limit. A slab's gap and edges are those of the whole thin slab at its k-points, surface states and underside included, so they aren't the material's own. Where a molecule has no bound empty level, its LUMO is a state of its box. The dipole is the whole cell's, and is positive where its positive end is on top. Lists of vibrations hold the other atoms still, and so can give a smaller imaginary one. Positions are those of the molecule and the atoms that hold it, with the vacuum along +z."}, "known_errors": ["This method's transition states missed our check against measurements: r²SCAN+rVV10 put 18 of 19, mostly of small molecules on silicon and metals, lower against the gas than experiments do, and was off by 0.38 eV on average (76% of their mean size, or 3.7 decades in a rate at 250 °C), and rev-vdW-DF2 by 0.30 eV (59%). A second check judged r²SCAN+rVV10's mean errors by pass marks that we fixed beforehand. Its measurements are mostly of small molecules, and its desorptions mostly of weakly bound ones, near 200 K. The 55 free-energy barriers to desorption from metals were 22% off, mostly too high, which passes, but is no better than guessing one value for all (rev-vdW-DF2 was 30% off, mostly too low, and misses). Without Au and Ag r²SCAN+rVV10's error is 32%, which would miss. The 31 on bare oxides and graphite were 18% off, which passes (rev-vdW-DF2 was 29% off, and misses). The 20 prefactors of desorption were 1.5 decades off, mostly too high, which only just passes, but is no better than guessing one value for all. The 16 free-energy barriers to a first reaction on metals were 26% off, mostly too low, which misses (rev-vdW-DF2 was 26% off, mostly too low, and misses). The 14 free-energy barriers to a layer's decomposition on metals were 51% off, mostly too high, which misses, and is no better than guessing one value for all (rev-vdW-DF2 was 50% off, and misses). The worst was four times too high, in a perfect layer that left its fragments no free site, and 3 more layers gave no value. The 10 chances that a precursor reacts at a collision were 4.2 decades off, too high in 8, which misses, and is no better than guessing one value for all (rev-vdW-DF2 was 4.0 decades off, too high in 8, and misses). About half of those references are our estimates from the dose that saturates a face, whereas the calculation is for its best site. The 12 chances that H₂ or CH₄ reacts at a collision with a metal were 1.6 decades off, too high in 12, which passes (rev-vdW-DF2 was 1.0 decades off, too high in 10, and passes). The 43 full layers' densities were 27% off, which misses. On metals the outcome was right for 42 of 43 molecules that react on heating, and 18 of 27 that leave whole, which misses. Another 5 of its slowest cases hadn't ended. No rate was checked for a precursor of Mo, Ru or Hf, on a native oxide, or for any precursor on a layer.", "In r²SCAN+rVV10, 39 bound states moved by 0.02 eV on average (1% of the binding), and by 0.2 eV at most. The tops of 34 fastest reactions moved by 0.11 eV (11% of the barrier): four were lower by 0.1 to 0.5 eV, and three were higher, the worst by 0.8 and 1.2 eV. Once a slower reaction's top fell by 0.5 eV, which made it the fastest. Both searches share their potentials and their rules for sites, so they can miss the same path.", "Outside the rates, energies are electronic ones, extrapolated to no smearing, with no zero-point, thermal or entropy terms and no spin–orbit coupling. They hold for this slab and coverage, and the slab's size wasn't varied for this case.", "The face is one ideal slab, without steps, defects or impurities other than any that its description names, and it carries one such molecule in each cell.", "These are calculated steps on ideal slabs, and no forecast of whether or where a film grows, even where the methods agree. A rule that we built on such steps called 22 of 50 published cases of selective deposition rightly (44%), where always saying “no selectivity” gets 25.", "The Al₂O₃ slab isn't in its lowest form. The values here count from the slab as it was prepared, unless they say otherwise."], "doubts": ["This is one patch of 1.1 nm² of one glass, whose sites differ from each other and from other patches'.", "Some of these results are doubtful; see the notes after them."], "binding": {"value": {"quantity": "adsorption energy, which is negative where it binds. With its sign turned it's the barrier to desorption, if none lies in the way of adsorption", "eV": {"r²SCAN+rVV10": -0.1, "HSE06-D3(BJ)": -0.11, "optB88-vdW": -0.1, "rev-vdW-DF2": -0.08, "ωB97M-V": -0.12}, "agreement": "The slab's 5 methods with dispersion agree on the sign, and span 0.04 eV, or 40% of r²SCAN+rVV10's value."}, "held_by": "no bond or hydrogen bond, going by distances", "shortest_distances_Å": {"its H to the face's Al": 2.57}, "states": {"the surface alone": {"bonded_neighbours_Å": {"Al89": "O90 1.80, O71 1.85, O81 1.86, O56 1.89, O78 1.92"}, "bader_charges_e": {"Al89": 2.59}, "gap_eV": {"r²SCAN+rVV10": 2.33, "HSE06-D3(BJ)": 3.55}, "band_edges_from_the_vacuum_eV": {"r²SCAN+rVV10": {"highest_filled": -7.13, "lowest_empty": -4.8}, "HSE06-D3(BJ)": {"highest_filled": -8.01, "lowest_empty": -4.46}}, "dipole_e_Å": -0.47}, "the free molecule": {"bonded_neighbours_Å": {"H116": "H117 0.74", "H117": "H116 0.74"}, "bader_charges_e": {"H116": 0.0, "H117": 0.0}, "homo_lumo_gap_eV": {"r²SCAN+rVV10": 10.91, "HSE06-D3(BJ)": 11.49}}, "the bound molecule": {"bonded_neighbours_Å": {"Al89": "O90 1.80, O71 1.85, O81 1.87, O56 1.91, O78 1.92", "H116": "H117 0.75", "H117": "H116 0.75"}, "bader_charges_e": {"Al89": 2.6, "H116": 0.01, "H117": -0.01, "sum over the atoms from the gas": 0.0}, "gap_eV": {"r²SCAN+rVV10": 2.32, "HSE06-D3(BJ)": 3.52}, "dipole_e_Å": -0.43}}, "vibrations": {"method": "r²SCAN+rVV10, harmonic, with imaginary wavenumbers written as negative", "moving_atoms": "H2", "zero_point_energy_less_the_reactants_eV": 0.07, "wavenumbers_per_cm": [4359, 516, 223, 208, 132, 113]}, "positions_Å": "O56 -1.75 5.93 13.52; O71 -1.50 6.78 15.94; O78 -3.87 7.16 14.81; O81 -4.33 4.73 14.92; Al89 -2.73 5.65 15.13; O90 -1.72 4.17 15.39; H116 -3.04 5.53 17.68; H117 -3.77 5.51 17.54"}, "reactions": [{"sort": "transfer of its hydrogen to the fragment's F", "equation": "MoOF₃* + H₂ → MoHOF₂* + HF", "reacting_bonds": {"where_the_path's_search_began": "at the grafted Mo, with the molecule's hydrogen going straight to the F", "bonds_to_form": ["H117–F115", "Mo111–H116"], "bonds_to_break": ["H116–H117"], "bonds_free_to_break_or_stay": ["Mo111–F115"]}, "outcome": "One saddle was found on the path.", "doubts": ["Some of these results are doubtful; see the notes after them."], "values": [{"quantity": "barrier, from the bound molecule to the highest saddle", "eV": {"r²SCAN+rVV10": 1.36, "HSE06-D3(BJ)": 1.32, "optB88-vdW": 1.38, "rev-vdW-DF2": 1.33, "ωB97M-V": 1.46}, "agreement": "The slab's 5 methods with dispersion span 0.14 eV, or 10% of r²SCAN+rVV10's value."}, {"quantity": "energy of the highest saddle, from the reactants apart", "eV": {"r²SCAN+rVV10": 1.25, "HSE06-D3(BJ)": 1.2, "optB88-vdW": 1.28, "rev-vdW-DF2": 1.25, "ωB97M-V": 1.34}, "agreement": "The slab's 5 methods with dispersion agree on the sign, and span 0.14 eV, or 11% of r²SCAN+rVV10's value."}, {"quantity": "reaction energy with all the products on the surface, from the reactants apart", "eV": {"r²SCAN+rVV10": 1.11, "HSE06-D3(BJ)": 0.89, "optB88-vdW": 1.09, "rev-vdW-DF2": 1.07, "ωB97M-V": 1.03}, "agreement": "The slab's 5 methods with dispersion agree on the sign, and span 0.22 eV, or 20% of r²SCAN+rVV10's value."}, {"quantity": "reaction energy with the by-product in the gas, from the reactants apart", "eV": {"r²SCAN+rVV10": 1.36, "HSE06-D3(BJ)": 1.08, "optB88-vdW": 1.36, "rev-vdW-DF2": 1.29, "ωB97M-V": 1.13}, "agreement": "The slab's 5 methods with dispersion agree on the sign, and span 0.28 eV, or 21% of r²SCAN+rVV10's value."}, {"quantity": "desorption energy of the by-product, which includes the surface's relaxation afterwards, with no barrier searched for", "eV": {"r²SCAN+rVV10": 0.25, "HSE06-D3(BJ)": 0.19, "optB88-vdW": 0.27, "rev-vdW-DF2": 0.23, "ωB97M-V": 0.11}, "agreement": "The slab's 5 methods with dispersion agree on the sign, and span 0.16 eV, or 64% of r²SCAN+rVV10's value."}], "states": [{"state": "the path's start", "is": "a minimum", "energy_eV": 0.1, "lengths_Å": {"H117–F115": 2.53, "Mo111–H116": 2.7, "H116–H117": 0.75, "Mo111–F115": 1.98}}, {"state": "the saddle", "is": "a saddle", "energy_eV": 1.25, "lengths_Å": {"H117–F115": 1.15, "Mo111–H116": 1.92, "H116–H117": 1.01, "Mo111–F115": 2.46}, "angles_deg": {"H116–H117–F115": 158, "Mo111–F115–H117": 59, "H117–H116–Mo111": 86, "F115–Mo111–H116": 56}, "imaginary_wavenumber_per_cm": 481, "bonded_neighbours_Å": {"Mo111": "O112 1.68, O106 1.75, F114 1.84, F113 1.90, F115 2.46, H116 1.92, H117 2.12", "F115": "H117 1.15, Mo111 2.46", "H116": "Mo111 1.92", "H117": "F115 1.15, Mo111 2.12"}, "bader_charges_e": {"Mo111": 2.81, "F115": -0.72, "H116": -0.37, "H117": 0.49}, "gap_eV": {"r²SCAN+rVV10": 2.4, "HSE06-D3(BJ)": 3.62}, "dipole_e_Å": -0.39}, {"state": "the path's end", "is": "a minimum", "energy_eV": 1.11, "lengths_Å": {"H117–F115": 0.97, "Mo111–H116": 1.77, "H116–H117": 1.35, "Mo111–F115": 3.51}, "bonded_neighbours_Å": {"Mo111": "O112 1.68, O106 1.76, H116 1.77, F114 1.85, F113 1.90", "F115": "H117 0.97", "H116": "Mo111 1.77", "H117": "F115 0.97"}, "bader_charges_e": {"Mo111": 2.72, "F115": -0.74, "H116": -0.38, "H117": 0.68}, "gap_eV": {"r²SCAN+rVV10": 2.42, "HSE06-D3(BJ)": 3.7}, "dipole_e_Å": -0.4, "other_bonds_since_the_reactants": "Al63–F113 parted"}, {"state": "the surface after the step", "is": "a minimum", "lengths_Å": {"Mo111–H116": 1.71}, "bonded_neighbours_Å": {"Mo111": "O112 1.69, O106 1.78, H116 1.71, F114 1.85, F113 1.92", "H116": "Mo111 1.71"}, "bader_charges_e": {"Mo111": 2.69, "H116": -0.29}, "gap_eV": {"r²SCAN+rVV10": 2.63, "HSE06-D3(BJ)": 3.96}, "band_edges_from_the_vacuum_eV": {"r²SCAN+rVV10": {"highest_filled": -7.14, "lowest_empty": -4.52}, "HSE06-D3(BJ)": {"highest_filled": -8.04, "lowest_empty": -4.09}}, "dipole_e_Å": -0.51}, {"state": "the leaving gas", "is": "a molecule of HF", "lengths_Å": {"H117–F115": 0.92}, "bonded_neighbours_Å": {"F115": "H117 0.92", "H117": "F115 0.92"}, "bader_charges_e": {"F115": -0.72, "H117": 0.72}, "homo_lumo_gap_eV": {"r²SCAN+rVV10": 9.74, "HSE06-D3(BJ)": 10.74}}], "vibrations_at_its_top": {"method": "r²SCAN+rVV10, harmonic, with imaginary wavenumbers written as negative", "moving_atoms": "H3FMoO", "zero_point_energy_less_the_reactants_eV": 0.12, "wavenumbers_per_cm": [3186, 1715, 1677, 1210, 1155, 1142, 1018, 714, 705, 533, 382, 368, 237, 217, 209, 153, 97, -445]}, "positions_Å": {"the saddle": "O106 -0.17 2.42 17.10; Mo111 1.11 1.43 17.77; O112 0.52 -0.12 18.02; F113 1.95 1.14 16.10; F114 1.15 2.06 19.51; F115 2.52 3.42 17.44; H116 2.99 1.48 18.16; H117 2.97 2.44 17.86", "the surface after the step": "O106 -0.13 2.42 17.13; Mo111 1.04 1.23 17.75; O112 0.59 -0.40 17.79; F113 1.90 1.16 16.03; F114 0.94 1.67 19.54; H116 2.69 1.58 18.08"}, "notes_on_the_results": {"doubts": ["Another proposed path, which might be lower, came to nothing in DFT. It reacted in another way first."]}}, {"sort": "transfer of its hydrogen to the fragment's O", "equation": "MoOF₃* + H₂ → MoHF₃(OH)*", "reacting_bonds": {"where_the_path's_search_began": "at the grafted Mo, with the molecule's hydrogen going straight to the O", "bonds_to_form": ["H117–O112", "Mo111–H116"], "bonds_to_break": ["H116–H117"]}, "outcome": "One saddle was found on the path.", "doubts": ["Some of these results are doubtful; see the notes after them."], "values": [{"quantity": "barrier, from the bound molecule to the highest saddle", "eV": {"r²SCAN+rVV10": 2.05, "HSE06-D3(BJ)": 2.22, "optB88-vdW": 2.18, "rev-vdW-DF2": 2.11, "ωB97M-V": 2.26}, "agreement": "The slab's 5 methods with dispersion span 0.21 eV, or 10% of r²SCAN+rVV10's value."}, {"quantity": "energy of the highest saddle, from the reactants apart", "eV": {"r²SCAN+rVV10": 1.95, "HSE06-D3(BJ)": 2.11, "optB88-vdW": 2.08, "rev-vdW-DF2": 2.03, "ωB97M-V": 2.14}, "agreement": "The slab's 5 methods with dispersion agree on the sign, and span 0.19 eV, or 10% of r²SCAN+rVV10's value."}, {"quantity": "reaction energy with all the products on the surface, from the reactants apart", "eV": {"r²SCAN+rVV10": 0.9, "HSE06-D3(BJ)": 0.88, "optB88-vdW": 1.04, "rev-vdW-DF2": 1.03, "ωB97M-V": 0.83}, "agreement": "The slab's 5 methods with dispersion agree on the sign, and span 0.21 eV, or 23% of r²SCAN+rVV10's value."}], "notes": ["HSE06-D3(BJ)'s values are less sure, since the program warned of the path's end (dispersion reference change)."], "states": [{"state": "the saddle", "is": "a saddle", "energy_eV": 1.95, "lengths_Å": {"H117–O112": 1.24, "Mo111–H116": 1.83, "H116–H117": 1.07}, "angles_deg": {"H116–H117–O112": 135, "H117–H116–Mo111": 77}, "imaginary_wavenumber_per_cm": 1560, "bonded_neighbours_Å": {"Mo111": "O106 1.77, O112 1.80, H116 1.83, H117 1.91, F114 1.86, F115 1.86, F113 2.01", "O112": "H117 1.24, Mo111 1.80", "H116": "Mo111 1.83", "H117": "O112 1.24, Mo111 1.91"}, "bader_charges_e": {"Mo111": 2.85, "O112": -0.92, "H116": -0.28, "H117": 0.44, "sum over the atoms from the gas": 0.16}, "gap_eV": {"r²SCAN+rVV10": 2.42, "HSE06-D3(BJ)": 3.61}, "dipole_e_Å": -0.4}, {"state": "the path's end", "is": "a minimum", "energy_eV": 0.9, "lengths_Å": {"H117–O112": 0.98, "Mo111–H116": 1.68, "H116–H117": 2.04}, "bonded_neighbours_Å": {"Mo111": "H116 1.68, O106 1.75, O112 1.89, F114 1.86, F115 1.88, F113 2.05", "O112": "H117 0.98, Mo111 1.89", "H116": "Mo111 1.68", "H117": "O112 0.98"}, "bader_charges_e": {"Mo111": 2.76, "O112": -1.1, "H116": -0.21, "H117": 0.64, "sum over the atoms from the gas": 0.43}, "gap_eV": {"r²SCAN+rVV10": 2.18, "HSE06-D3(BJ)": 3.42}, "dipole_e_Å": -0.28}], "notes_on_the_results": {"doubts": ["Another proposed path, which might be lower, came to nothing in DFT. It reacted in another way first."]}}], "rates": {"about": "Rates are by transition-state theory, from each named method's energies on r²SCAN+rVV10's structures, with a value for each temperature. The spread is the range of the methods' logarithms. rev-vdW-DF2 and optB88-vdW are close kin, so their agreement shows little. Gases are ideal, with their translation, rigid rotation, symmetry number and spin. Calculated vibrations are r²SCAN+rVV10's harmonic ones, of the whole molecule and of the surface's light atoms that it engages. A small imaginary one counts as real, and any under 50 cm⁻¹ is raised to that. Estimated vibrations come from a rule of ours, which turns a gas's rigid motions into soft vibrations and is fitted to calculated ones, so their prefactors are only typical ones. On 919 calculated states, most of them outside that fit, it misses the free energy's thermal part by 12% on average (about 13-fold in a rate at 280 °C), and by far more with bulky ligands, so it's shifted to match a like calculated state where there is one. Where H₂ meets a precursor's fragment, the estimate for a top or an added product is instead the median of the like calculated ones, which misses those by 7% on average. Every site is taken to cover 0.2 nm², to match the calculated one, to ignore its neighbours and to trap each molecule that strikes it while it's empty. Desorption follows from that by detailed balance. “At once” marks a constant over kT/h, about 10¹³ s⁻¹, where this theory fails and no spread is given. A reaction's rate is how fast an unreacted site is converted for good, if that were its only reaction. A product can fall back until its by-product leaves, or until a further step uses it up, which is assumed to take a second. Only the time that a site spends unreacted is counted, so a rate can exceed that step's. The rate includes the wait for a molecule, so it can't exceed the collisions, and methods that all reach that limit may still differ on the barrier. Tunnelling, other conformers and a weakly bound molecule's free gliding are left out, so the spread isn't the whole error. These are single steps on an ideal face, and not rates of growth.", "celsius": [150, 250, 350, 450], "gas_pressure_Pa": 10, "log10_collisions_with_a_site_per_second": [5.3, 5.2, 5.2, 5.1], "the_whole_molecule": {"vibrations": "calculated", "entropy_of_adsorption_J_per_mol_K_at_250_C_and_1_bar": -80, "desorption": {"log10_rate_constant_per_second": {"r²SCAN+rVV10": ["at once", "at once", 13.1, 13.1], "rev-vdW-DF2": ["at once", "at once", "at once", "at once"], "optB88-vdW": ["at once", "at once", 13.1, 13.1], "HSE06-D3(BJ)": ["at once", 13.0, 13.0, 13.0], "ωB97M-V": [12.9, 13.0, 13.0, 13.0]}}, "log10_share_of_sites_taken_if_it_did_not_react": {"r²SCAN+rVV10": [-7.8, -7.9, -7.9, -8.0], "rev-vdW-DF2": [-8.1, -8.1, -8.1, -8.1], "optB88-vdW": [-7.8, -7.9, -7.9, -7.9], "HSE06-D3(BJ)": [-7.7, -7.8, -7.9, -7.9], "ωB97M-V": [-7.7, -7.8, -7.8, -7.9], "spread": [0.4, 0.3, 0.3, 0.2]}}, "reactions": [{"equation": "MoOF₃* + H₂ → MoHOF₂* + HF", "vibrations": "calculated", "over_its_transition_state_from_the_bound_molecule": {"log10_prefactor_per_second_at_250_C": 10.6, "arrhenius_activation_energy_eV_at_250_C": {"r²SCAN+rVV10": 1.34, "rev-vdW-DF2": 1.31, "optB88-vdW": 1.37, "HSE06-D3(BJ)": 1.3, "ωB97M-V": 1.44}, "log10_rate_constant_per_second": {"r²SCAN+rVV10": [-5.3, -2.3, -0.2, 1.3], "rev-vdW-DF2": [-5.0, -2.0, 0.0, 1.4], "optB88-vdW": [-5.7, -2.5, -0.4, 1.1], "HSE06-D3(BJ)": [-4.8, -1.9, 0.1, 1.6], "ωB97M-V": [-6.5, -3.3, -1.0, 0.6], "spread": [1.7, 1.4, 1.1, 1.0]}}, "log10_reverse_rate_constant_per_second": {"r²SCAN+rVV10": [11.2, 11.4, 11.5, 11.6], "rev-vdW-DF2": [10.7, 11.0, 11.1, 11.3], "optB88-vdW": [10.7, 10.9, 11.1, 11.2], "HSE06-D3(BJ)": [9.3, 9.8, 10.1, 10.4], "ωB97M-V": [9.2, 9.7, 10.1, 10.4], "spread": [2.0, 1.7, 1.4, 1.2]}, "desorption_of_its_by_product": {"log10_rate_constant_per_second": {"r²SCAN+rVV10": [12.9, "at once", "at once", "at once"], "rev-vdW-DF2": ["at once", "at once", "at once", "at once"], "optB88-vdW": [12.7, "at once", "at once", "at once"], "HSE06-D3(BJ)": ["at once", "at once", "at once", "at once"], "ωB97M-V": ["at once", "at once", "at once", "at once"]}}, "log10_chance_that_a_colliding_molecule_reacts_before_it_leaves": {"r²SCAN+rVV10": [-18.4, -15.4, -13.3, -11.8], "rev-vdW-DF2": [-18.4, -15.4, -13.3, -11.8], "optB88-vdW": [-18.7, -15.6, -13.5, -12.0], "HSE06-D3(BJ)": [-17.8, -14.9, -12.9, -11.5], "ωB97M-V": [-19.5, -16.2, -14.0, -12.4], "spread": [1.7, 1.3, 1.1, 0.9]}, "log10_rate_per_site_per_second_if_it_were_the_only_reaction": {"r²SCAN+rVV10": [-13.2, -10.2, -8.2, -6.7], "rev-vdW-DF2": [-13.2, -10.2, -8.2, -6.7], "optB88-vdW": [-13.5, -10.4, -8.4, -6.9], "HSE06-D3(BJ)": [-12.5, -9.7, -7.7, -6.3], "ωB97M-V": [-14.2, -11.0, -8.9, -7.3], "spread": [1.7, 1.3, 1.2, 1.0]}}, {"equation": "MoOF₃* + H₂ → MoHF₃(OH)*", "note": "By r²SCAN+rVV10 at 150 °C its product mostly falls back, so its rate rests on the assumed further step, and would be higher if that is quicker.", "vibrations": "calculated and estimated", "over_its_transition_state_from_the_bound_molecule": {"log10_prefactor_per_second_at_250_C": 10.7, "log10_rate_constant_per_second": {"r²SCAN+rVV10": [-13.3, -8.7, -5.6, -3.4], "rev-vdW-DF2": [-14.0, -9.3, -6.1, -3.7], "optB88-vdW": [-14.9, -10.0, -6.7, -4.3], "HSE06-D3(BJ)": [-15.4, -10.4, -7.0, -4.6], "ωB97M-V": [-15.8, -10.7, -7.3, -4.8], "spread": [2.5, 2.0, 1.7, 1.4]}}, "log10_rate_per_site_per_second_if_it_were_the_only_reaction": {"r²SCAN+rVV10": [-23.0, -20.6, -19.0, -17.9], "rev-vdW-DF2": [-24.6, -21.9, -20.1, -18.8], "optB88-vdW": [-24.7, -22.0, -20.2, -18.9], "HSE06-D3(BJ)": [-23.3, -20.4, -18.9, -17.7], "ωB97M-V": [-23.5, -20.0, -18.5, -17.4], "spread": [1.7, 2.0, 1.7, 1.5]}}]}, "notes_on_the_results": {"doubts": ["The fragment is taken as given. By r²SCAN+rVV10 at 250 °C and 10 Pa it forms at 10^4.2 s⁻¹ for each site.", "D3's coefficients for Mo switch near these structures, by a step of about 0.08 eV for each such atom, so HSE06-D3(BJ)'s values are less sure."]}, "run_times": ["r²SCAN+rVV10 relaxation, with the learned potential PET-MAD choosing the steps, 8 runs (115 to 117 atoms): 45 to 170 s each on 16 vCPUs (AMD EPYC, Intel Xeon).", "r²SCAN+rVV10 single point, with a search for lower electronic states, 14 runs (115 to 117 atoms): 60 to 436 s each on 16 vCPUs (AMD EPYC, Intel Xeon).", "r²SCAN+rVV10 relaxation of a molecule in the DFT code, with the learned potential PET-MAD choosing the steps, 2 runs (2 atoms): 11 to 22 s each on 8 vCPUs (AMD EPYC).", "r²SCAN+rVV10 single point of a molecule in the DFT code, with a search for lower electronic states, 2 runs (2 atoms): 14 to 28 s each on 8 vCPUs (AMD EPYC, Intel Xeon).", "search for the step's paths with the learned potential PET-MAD and D3(BJ), 2 runs (117 atoms): 3,363 to 3,822 s each on 16 vCPUs (Intel Xeon).", "first guesses at the step's saddles with the learned potential PET-MAD and D3(BJ), 2 runs (117 atoms): 361 to 394 s each on 16 vCPUs (Intel Xeon).", "searches for saddles and their ends with a learned potential, and not DFT, 6 runs (117 atoms): 14 to 89 s each on one shared H100.", "turning groups about their bonds, with no energies, 2 runs: 2 s each on 4 vCPUs (AMD EPYC).", "checks of the proposed structures with the learned potential PET-MAD and D3(BJ), 2 runs (117 atoms): 191 to 315 s each on 8 vCPUs (AMD EPYC, Intel Xeon).", "r²SCAN+rVV10 search for saddles and their ends in the DFT code, with the learned potential PET-MAD choosing the steps, 2 runs (117 atoms): 1,640 to 5,147 s each on 32 vCPUs (AMD EPYC, Intel Xeon).", "anneals by molecular dynamics, and relaxations with a learned potential, and not DFT, 2 runs (115 to 117 atoms): 54 to 81 s each on one shared H100.", "rev-vdW-DF2 single point of a molecule in the DFT code, with a search for lower electronic states, 2 runs (2 atoms): 11 to 22 s each on 8 vCPUs (AMD EPYC).", "optB88-vdW single point of a molecule in the DFT code, with a search for lower electronic states, 2 runs (2 atoms): 9 to 22 s each on 8 vCPUs (AMD EPYC).", "HSE06-D3(BJ) single point of a molecule in the DFT code, with a search for lower electronic states, 2 runs (2 atoms): 13 to 14 s each on 8 vCPUs (AMD EPYC).", "ωB97M-V single point of a molecule in the DFT code, with a search for lower electronic states, 2 runs (2 atoms): 33 to 38 s each on 8 vCPUs (AMD EPYC).", "rev-vdW-DF2 single point, with a search for lower electronic states (115 atoms): 42 s on 16 vCPUs (AMD EPYC).", "optB88-vdW single point, with a search for lower electronic states (115 atoms): 47 s on 16 vCPUs (AMD EPYC).", "HSE06-D3(BJ) single point, with a search for lower electronic states (115 atoms): 161 s on 16 vCPUs (AMD EPYC).", "ωB97M-V single point, with a search for lower electronic states (115 atoms): 724 s on 16 vCPUs (AMD EPYC).", "rev-vdW-DF2 single points on 4 structures in the DFT code, with a search for lower electronic states (117 atoms): 134 s on 16 vCPUs (AMD EPYC).", "optB88-vdW single points on 4 structures in the DFT code, with a search for lower electronic states (117 atoms): 200 s on 16 vCPUs (AMD EPYC).", "HSE06-D3(BJ) single points on 4 structures in the DFT code, with a search for lower electronic states (117 atoms): 1,743 s on 16 vCPUs (Intel Xeon).", "ωB97M-V single points on 4 structures in the DFT code, with a search for lower electronic states (117 atoms): 2,273 s on 16 vCPUs (AMD EPYC).", "rev-vdW-DF2 single points on 3 structures in the DFT code, with a search for lower electronic states (117 atoms): 144 s on 16 vCPUs (AMD EPYC).", "optB88-vdW single points on 3 structures in the DFT code, with a search for lower electronic states (117 atoms): 131 s on 16 vCPUs (AMD EPYC).", "HSE06-D3(BJ) single points on 3 structures in the DFT code, with a search for lower electronic states (117 atoms): 595 s on 16 vCPUs (AMD EPYC).", "ωB97M-V single points on 3 structures in the DFT code, with a search for lower electronic states (117 atoms): 4,138 s on 16 vCPUs (Intel Xeon).", "r²SCAN+rVV10 force constants by finite differences in the DFT code, 7 runs (115 to 117 atoms): 157 to 1,178 s each on 16 vCPUs (Intel Xeon).", "r²SCAN+rVV10 force constants by finite differences in the DFT code, 2 runs (2 atoms): 23 to 82 s each on 8 vCPUs (AMD EPYC, Intel Xeon)."]}